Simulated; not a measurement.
{"formula": "CuMn(PO4)2", "space_group": "P2_1/m", "property": "lattice thermal conductivity", "of": {"temperature_K": 300}, "method": {"name": "the phonons' Boltzmann equation with three-phonon, four-phonon and isotope scattering but none by electrons or spins, and wave-like tunnelling between branches, on forces from r²SCAN+U", "program": "The DFT code, phono3py 4.13 and FourPhonon 1.3, with our own scripts for the force constants", "known_error": "In our test of r²SCAN near 300 K on 44 crystals that are bonded in three dimensions, it lay typically 13% above single crystals' measured values and 50% above polycrystals', and one in ten was off by a factor of 2. None of those was a metal or a magnet, or held hydrogen."}, "notes": ["The crystal is taken as perfectly ordered, and any mixing of its elements on one kind of site, as in a solid solution, would usually lower the conductivity, and greatly if their masses differ widely.", "The conductivity is a mean over directions, for the perfect lattice as it is at 0 K, whether or not that survives to this temperature.", "The force constants were fitted to the forces in 70 randomly displaced supercells, without the long-range forces of Born charges, which need a gap.", "The forces are those of the ferromagnetic state that was calculated, at 0 K. Heat that the spins carry is left out, and so is their scattering of phonons. That scattering would lower the lattice's part, above all where the spins are disordered.", "The strongest bonds set the cubic forces' share, which says little of a loosely held atom.", "The carriers' medians are weighted by the heat that each mode carries, and that of the free path needn't be the product of the other two. These medians follow whichever modes still carry the heat, so more scattering can raise them.", "The carriers' speed along a direction is only its part that way, and the figures that name no direction are of the mean.", "Branches are counted from the lowest at each wavevector.", "The phonons' mesh has 315 wavevectors, and a listed mode's share of the heat is that of all its equivalent wavevectors together. The modes nearest Γ also stand for the longer waves that the mesh misses, so their shares, and those of the lowest frequencies, depend on the mesh. The four-phonon rates are sampled at random, so the lifetime and share of a mode that is scattered mostly that way can be far off.", "Tunnelling between branches is in the conductivity, and is left out of the shares of the heat and of the medians.", "An element's sites are numbered in the order in which the structure lists them.", "The heat capacity and the diffusivity too are the vibrations' alone.", "The supercells' electrons are smeared by 0.2 eV, which weakens any anomaly that comes from the Fermi surface.", "Wavevectors q are in the reciprocal axes of the conventional cell.", "The remaining notes are on the crystal's structure and ground state.", "r²SCAN binds monovalent Cu in oxides too weakly against divalent Cu and the metal, by about 0.1 eV for each Cu atom in our test against measurement. So it makes Cu₂O unstable against CuO and Cu, though the real one is stable.", "r²SCAN+U can choose the wrong magnetic order, or give one to a crystal that really has none."], "caution": "Some of these results are doubtful; see the notes after them.", "values": {"conductivity_W_per_m_K": 3.2, "conductivity_by_axis_W_per_m_K": {"a": 1.6, "b": 4.4, "c": 3.5}, "isotopically_pure_conductivity_W_per_m_K": 3.2, "conductivity_in_100_nm_grains_W_per_m_K": 2.6, "conductivity_by_axis_within_one_100_nm_grain_W_per_m_K": {"a": 1.2, "b": 4.0, "c": 2.7}, "frequency_below_which_heat_is_carried_in_100_nm_grains_cm-1": {"50%": 88, "90%": 331}, "percent_of_heat_by_the_lowest_three_branches_in_100_nm_grains": 44, "lattice_thermal_diffusivity_mm2_per_s": 1.4, "isochoric_heat_capacity_MJ_per_m3_K": 2.24, "heat_carriers": {"median_free_path_nm": 9.0, "median_speed_km_per_s": 2.6, "median_lifetime_ps": 3.1, "percent_of_heat_capacity_that_carries_half_the_heat": 1.9}, "heat_carriers_along_the_best_direction": {"median_speed_km_per_s": 2.3, "median_lifetime_ps": 1.8, "percent_of_heat_capacity_that_carries_half_the_heat": 2.9}, "heat_carriers_along_the_worst_direction": {"median_speed_km_per_s": 1.6, "median_lifetime_ps": 6.9, "percent_of_heat_capacity_that_carries_half_the_heat": 0.41}, "frequency_below_which_heat_is_carried_cm-1": {"50%": 70, "90%": 291}, "percent_of_heat_by_frequency_cm-1": {"0 to 50": 34, "50 to 100": 29, "100 to 150": 11, "150 to 200": 7, "200 to 250": 4, "250 to 300": 5, "300 to 350": 2, "350 to 400": 3, "over 400": 4}, "percent_of_heat_by_branch": {"1": 16, "2": 21, "3": 16, "4": 6, "5": 4, "6": 3, "7 to 72": 33}, "modes_that_carry_the_most_heat": [{"branch": 1, "at": "q = (0, 0, 1/5)", "equivalent_wavevectors": 2, "frequency_cm-1": 20, "speed_km_per_s": 2.9, "lifetime_ps": 72, "percent_of_heat": 3.3}, {"branch": 2, "at": "q = (1/9, 0, 0)", "equivalent_wavevectors": 2, "frequency_cm-1": 24, "speed_km_per_s": 3.1, "lifetime_ps": 41, "percent_of_heat": 2.5}, {"branch": 3, "at": "q = (0, 0, 1/5)", "equivalent_wavevectors": 2, "frequency_cm-1": 35, "speed_km_per_s": 5.0, "lifetime_ps": 17, "percent_of_heat": 2.3}, {"branch": 2, "at": "q = (1/9, 0, −1/5)", "equivalent_wavevectors": 2, "frequency_cm-1": 26, "speed_km_per_s": 3.0, "lifetime_ps": 47, "percent_of_heat": 2.2}, {"branch": 3, "at": "q = (1/9, 0, 0)", "equivalent_wavevectors": 2, "frequency_cm-1": 29, "speed_km_per_s": 4.2, "lifetime_ps": 19, "percent_of_heat": 2.1}, {"branch": 2, "at": "q = (0, 1/7, 0)", "equivalent_wavevectors": 2, "frequency_cm-1": 29, "speed_km_per_s": 3.6, "lifetime_ps": 22, "percent_of_heat": 2.0}, {"branch": 2, "at": "q = (0, 1/7, 1/5)", "equivalent_wavevectors": 4, "frequency_cm-1": 43, "speed_km_per_s": 4.2, "lifetime_ps": 10, "percent_of_heat": 1.9}, {"branch": 2, "at": "q = (1/9, 1/7, 0)", "equivalent_wavevectors": 4, "frequency_cm-1": 38, "speed_km_per_s": 3.8, "lifetime_ps": 12, "percent_of_heat": 1.8}], "heat_capacity_weighted_anharmonic_linewidth_percent_of_frequency": 2.7, "cubic_forces_at_classical_thermal_displacements_percent_of_harmonic": 14, "four_phonon_percent_of_heat_carrying_phonons_scattering": 15, "tunnelling_percent_of_conductivity": 13}, "structure": {"cell": {"a": 4.964, "b": 5.946, "c": 9.892, "beta": 93.66}, "sites": [["Cu", "2e", 0.1397, 0.25, 0.1922], ["Mn", "2e", 0.4255, 0.25, 0.7024], ["P", "2e", 0.5922, 0.25, 0.3975], ["P", "2e", 0.9457, 0.25, 0.8899], ["O", "2e", 0.2443, 0.25, 0.866], ["O", "2e", 0.2831, 0.25, 0.3657], ["O", "2e", 0.635, 0.25, 0.5521], ["O", "2e", 0.9068, 0.25, 0.0423], ["O", "4f", 0.219, 0.5547, 0.1802], ["O", "4f", 0.2757, 0.544, 0.6643]], "relaxed_in": "r²SCAN+U (U = 1.7 eV on Mn)", "starting_structure": "a calculated one from the Materials Project"}, "ground_state": {"method": "r²SCAN+U", "program": "dft", "energy_above_hull_meV_per_atom": 52, "magnetic_order": "ferromagnetic", "kind_of_order_is_decided_in_this_method": false}, "notes_on_the_results": {"notes": ["In r²SCAN+U the crystal has no gap, or one of under 0.1 eV. Heat that electrons carry, which is most of a good metal's, is left out, and so is their scattering of phonons. In our test, InAs, InSb and black phosphorus, whose calculated gaps are under 0.1 eV, came within 13% of their measured conductivities. Cu, TiC and θ-TaN came within 15% of the lattice's part in published calculations that have that scattering, but W was 4 times as high. Al was about 2 to 3.5 times as high as published even without it. TiN, HfN, TaC and NbC, which were checked for their high values, were 4 to 9 times as high as published lattice parts.", "The conductivity would be 21% higher without four-phonon scattering, and 2% lower in the relaxation-time approximation.", "Our own correction for the longest sound waves, which phono3py's mesh samples poorly, gives 10% of the conductivity.", "The grains' walls are taken to scatter every phonon. The conductivity in grains includes 0.42 W/(m K) of tunnelling, which was calculated again with the walls' scattering added to the modes' widths. The values by axis within one grain include tunnelling.", "Tunnelling isn't calculated again for the mean values without four-phonon scattering and with one isotope of each element, but is held at 0.42 W/(m K).", "By the fitted force constants, the lowest optical mode at Γ is 59 cm⁻¹, moving the atoms mostly along a, with 44% of its kinetic energy on O (16% on O5 and 15% on O6), 21% on Cu, 19% on Mn and 15% on P; and the lowest mode of the waves that double the cell, at q = (0, 0, 1/2), is 44 cm⁻¹, moving the atoms mostly along a, with 42% of its kinetic energy on O (14% on O5 and 12% on O6), 25% on Cu, 18% on P (12% on P2) and 15% on Mn. A mode can be low because its atoms are heavy, so these shares needn't show which atom is held most loosely.", "A separate calculation of its harmonic spectrum, by frozen waves, found no imaginary mode at its own wavevectors.", "The remaining notes are on the crystal's structure and ground state.", "The magnetic order is undecided, since the lowest states are too close to rank with confidence.", "The gap depends on the order: in r²SCAN+U and on the same k-points, another state, with opposed spins and no net moment, has a gap of 0.26 eV.", "The crystal comes out as a metal with its U, which suits insulators: a U favours moments, and an order of charges or orbitals that would open a gap can be missed."]}, "run_times": {"this_property": ["Drawing of randomly displaced supercells: 3 s on 4 vCPUs (AMD EPYC).", "r²SCAN+U single point, 74 runs (spin-polarised): from 54 s (72 atoms, 36 k-points) to 32 min (120 atoms, 20 k-points) on 16 vCPUs, summing to 5.6 h.", "phono3py and FourPhonon, phonon Boltzmann transport with three-phonon scattering and randomly sampled four-phonon processes, after a fit of force constants to given forces (24 atoms, 315 three-phonon q-points): 8.1 min on 16 vCPUs (AMD EPYC).", "Together these used 92 vCPU-hours."]}}